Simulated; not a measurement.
{"formula": "C24H20Mn3N10O10", "space_group": "P-1", "property": "magnetic ordering temperature, exchange couplings and magnons", "method": {"name": "r²SCAN+rVV10 fit to collinear orders' energies, with a classical Monte Carlo", "program": "The DFT code and UppASD 6.0.2", "known_error": "On insulators in our tests, it came within a quarter of the measured ordering temperature for 8 of 17, and was mostly too high."}, "notes": ["These values belong to the calculated collinear order, which may well not be the real one, and another order would have others.", "The couplings are from the energies of collinear orders, with the relaxed crystal held. 15 runs were made, in cells of up to 134 atoms. The k-meshes have 8 to 16 points.", "In a ferrimagnet the Curie–Weiss temperature describes only the susceptibility far above the transition, and says little about the transition itself.", "The Curie–Weiss temperature is much rougher than an ordering temperature, and can have the wrong sign where couplings compete.", "A coupling's neighbours are the number of such pairs that an atom of its first site has, on average.", "With the same couplings, quantum spins S would have mean-field and Curie–Weiss temperatures (S + 1)/S times as large as these classical ones.", "For Cr, Mn, Fe and Ni, r²SCAN's couplings are about 1.2 to 2.2 times too strong (judging by Alaei et al., arXiv:2504.15764). Classical spins order too low, which partly hides that in the temperature.", "An element's sites are numbered as they come in the structure.", "The remaining notes are on the crystal's structure and ground state.", "r²SCAN makes azides too stable beside N₂. So an azide can seem stable though the real one would release energy by giving off N₂.", "Without a U, the gap in r²SCAN+rVV10 of a compound with moments on an open d shell can be several times too narrow.", "r²SCAN+rVV10 can choose the wrong magnetic order, or give one to a crystal that really has none."], "caution": "The crystal's structure or ground state is in some doubt; see the notes after the results.", "values": {"curie_temperature_K": 8.5, "mean_field_temperature_K": 26, "curie_weiss_temperature_K": -23, "model_keeps_the_order": true, "magnon_bandwidth_meV": 3.7, "spin_wave_stiffness_meV_Å2": 13, "exchange_stiffness_pJ_per_m": 0.04, "mean_spins_with_what_they_induce_μB": {"Mn1": 5.0, "Mn2": 5.0}, "chief_couplings": [{"pair": "Mn1–Mn2", "distance_Å": 3.78, "neighbours": 2, "spins": "opposed", "J_meV": -2.55}, {"pair": "Mn1–Mn2", "distance_Å": 5.0, "neighbours": 2, "spins": "opposed", "J_meV": -2.04}, {"pair": "Mn2–Mn2", "distance_Å": 6.11, "neighbours": 1, "spins": "parallel", "J_meV": -0.16}, {"pair": "Mn2–Mn2", "distance_Å": 7.09, "neighbours": 1, "spins": "parallel", "J_meV": 0.15}, {"pair": "Mn2–Mn2", "distance_Å": 7.12, "neighbours": 1, "spins": "parallel", "J_meV": 0.26}]}, "structure": {"cell": {"a": 6.427, "b": 10.026, "c": 11.469, "alpha": 72.08, "beta": 75.03, "gamma": 86.02}, "sites": [["Mn", "1a", 0, 0, 0], ["Mn", "2i", 0.2694, 0.1637, 0.1801], ["C", "2i", 0.0095, 0.4918, 0.6664], ["C", "2i", 0.0179, 0.3827, 0.305], ["C", "2i", 0.0814, 0.6293, 0.2416], ["C", "2i", 0.1455, 0.0212, 0.7032], ["C", "2i", 0.194, 0.6209, 0.123], ["C", "2i", 0.2122, 0.4906, 0.1021], ["C", "2i", 0.2771, 0.084, 0.467], ["C", "2i", 0.2709, 0.1138, 0.5786], ["C", "2i", 0.3037, 0.7465, 0.0222], ["C", "2i", 0.3786, 0.2337, 0.5706], ["C", "2i", 0.4858, 0.2793, 0.346], ["C", "2i", 0.4873, 0.3172, 0.4522], ["O", "2i", 0.0289, 0.9272, 0.7008], ["O", "2i", 0.1643, 0.0463, 0.8017], ["O", "2i", 0.2639, 0.8655, 0.0403], ["O", "2i", 0.3945, 0.952, 0.2088], ["O", "2i", 0.434, 0.7274, 0.9265], ["N", "2i", 0.1286, 0.3732, 0.1915], ["N", "2i", 0.1844, 0.1756, 0.0046], ["N", "2i", 0.2763, 0.2641, 0.9111], ["N", "2i", 0.3665, 0.35, 0.8228], ["N", "2i", 0.3806, 0.165, 0.3528], ["H", "2i", 0.0479, 0.7151, 0.6257], ["H", "2i", 0.0669, 0.7297, 0.2599], ["H", "2i", 0.1005, 0.4891, 0.5734], ["H", "2i", 0.1944, -0.0077, 0.4693], ["H", "2i", 0.3012, 0.4804, 0.0112], ["H", "2i", 0.3648, 0.9129, 0.146], ["H", "2i", 0.3755, 0.2609, 0.6555], ["H", "2i", 0.429, 0.5878, 0.5594], ["H", "2i", 0.4329, 0.6574, 0.7482], ["H", "2i", 0.449, 0.0486, 0.804]], "relaxed_in": "r²SCAN+rVV10", "starting_structure": "a measured one from the Crystallography Open Database"}, "ground_state": {"method": "r²SCAN+rVV10", "program": "dft", "energy_above_hull_meV_per_atom": 233, "magnetic_order": "ferrimagnetic", "kind_of_order_is_decided_in_this_method": false}, "notes_on_the_results": {"notes": ["They are fitted to E = −Σ J e·e over pairs of unit vectors, so a positive J favours parallel spins. There are 7 couplings, out to 7.1 Å, which take in those of longer bonds. Of the couplings, 2 are too small to tell from none, and taken as none. The fit misses the energies by 0.02 meV per spin, where those energies span 6.1 meV per spin.", "All of one atom's couplings add up to: Mn1 +9.17, Mn2 +4.83 meV. In such a sum each counts as positive where it favours this order. In the model, parallel spins lie 6.1 meV per spin above this order, with the structure held.", "In the model this order is stable against every small turn, so no spiral, canting or other order lies lower.", "The magnons are from linear spin-wave theory without anisotropy. Their stiffness is the geometric mean of three principal values that run from 5.6 to 38 meV Å².", "The remaining notes are on the crystal's structure and ground state.", "Its volume ends 8% smaller than in the measured structure from which it began.", "The magnetic order is undecided, since the lowest states are too close to rank with confidence."]}, "run_times": {"this_property": ["r²SCAN+rVV10 single point, 15 runs (spin-polarised): from 16 s (67 atoms, 16 k-points) to 40 s (134 atoms, 8 k-points) on 16 vCPUs (AMD EPYC), summing to 7.3 min.", "UppASD, classical Heisenberg Monte Carlo temperature scan with the model's ground state and spin waves (3 spins and 7 couplings per cell, supercells of some thousands of spins): 28 s on 16 vCPUs (AMD EPYC).", "Together these used 2.1 vCPU-hours."]}}